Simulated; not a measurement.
{"formula": "MgInGaO4", "space_group": "R3m", "property": "elastic stiffness", "method": {"name": "r²SCAN, from the stresses under strains of about 1% with the atoms relaxed, at 0 K", "program": "dft", "known_error": "In our tests of r²SCAN on semiconductors and insulators without moments, the bulk modulus was typically 6% from the measured one (167 crystals), and the shear modulus 4%, mostly too high (57)."}, "notes": ["The constants are the independent ones, in Voigt's notation, with x along a and y in the plane of a and b.", "The first three moduli are a polycrystal's, as Hill's means of Reuss's and Voigt's bounds, and they give the sound speeds and the Debye temperature. The hydrostatic bulk modulus is a single crystal's, in the limit of zero pressure. The minimum conductivity is Cahill's estimate of what vibrations alone would carry in the same solid fully disordered, at high temperature, and isn't the crystal's.", "An elastically stable crystal can still have unstable vibrations.", "The remaining notes are on the crystal's structure and ground state.", "The gap in r²SCAN is typically 20 to 30% too narrow, by our tests."], "structure": {"cell": {"a": 3.337, "c": 25.276}, "sites": [["Mg", "3a", 0, 0, 0], ["In", "3a", 0, 0, 0.2136], ["Ga", "3a", 0, 0, 0.4279], ["O", "3a", 0, 0, 0.0917], ["O", "3a", 0, 0, 0.3507], ["O", "3a", 0, 0, 0.504], ["O", "3a", 0, 0, 0.9212]], "relaxed_in": "r²SCAN", "starting_structure": "a calculated one, made by putting other elements into a structure from the Materials Project or the Crystallography Open Database and relaxing it with the learned potential PET-OMat"}, "values": {"bulk_modulus_GPa": 169, "shear_modulus_GPa": 66.9, "young_modulus_GPa": 177, "poisson_ratio": 0.32, "elastically_stable": true, "elastic_constants_GPa": {"C11": 258, "C12": 141, "C13": 117, "C33": 253, "C44": 75.0, "C14": -10.9}, "density_g_per_cm3": 5.58, "hydrostatic_bulk_modulus_GPa": 169, "bulk_modulus_bounds_GPa": [169, 169], "shear_modulus_bounds_GPa": [65.7, 68.1], "universal_anisotropy_index": 0.18, "bulk_over_shear_modulus": 2.52, "young_moduli_along_x_y_z_GPa": [164, 164, 184], "linear_compressibilities_along_x_y_z_per_TPa": [1.85, 1.85, 2.24], "longitudinal_sound_speed_km_per_s": 6.8, "transverse_sound_speed_km_per_s": 3.46, "mean_sound_speed_km_per_s": 3.88, "debye_temperature_K": 510, "minimum_lattice_thermal_conductivity_W_per_m_K": 1.5}, "ground_state": {"method": "r²SCAN", "program": "dft", "energy_above_hull_meV_per_atom": 30, "magnetic_order": "none"}, "run_times": {"this_property": ["r²SCAN relaxation in a fixed cell for the elastic constants, 4 runs (7 atoms, 338 k-points): from 12 s (4 steps) to 14 s (5 steps) on 16 vCPUs (AMD EPYC), summing to 51 s.", "r²SCAN relaxation in a fixed cell for the elastic constants (7 atoms, 338 k-points, 1 step): 8 s on 4 vCPUs (AMD EPYC).", "Together these used 14 vCPU-minutes."]}}